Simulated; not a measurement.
{"formula": "Zn3SbI3", "space_group": "Pm", "property": "spin–orbit splittings at the band edges", "method": {"name": "r²SCAN with spin–orbit coupling", "program": "dft", "known_error": "In our tests on 11 semiconductors with no atom heavier than tellurium, r²SCAN's split-off energies were typically 5% under the measured ones (in Carrier and Wei, arXiv:cond-mat/0403409), while its gaps are usually too narrow, and its spin splittings have had only one test against measurement (Sakano et al., arXiv:1205.3005)."}, "notes": ["The bands, and so the gap, were made self-consistent with spin–orbit coupling, with no atom moved.", "Coordinates of k are in the reciprocal axes of the conventional cell.", "The remaining notes are on the crystal's structure and ground state.", "The gap in r²SCAN+rVV10 is typically 20 to 30% too narrow, by our tests."], "values": {"r²SCAN_gap_without_the_coupling_eV": 1.5, "r²SCAN_gap_with_the_coupling_eV": 1.44, "valence_top_at": "near k = (0, 0.01, 0)", "conduction_bottom_at": "near k = (0, 0.01, 0)", "valence_spin_splitting_meV": 10, "valence_spin_splitting_coefficient_α_eV_Å": 0.5, "conduction_spin_splitting_meV": 5, "conduction_spin_splitting_coefficient_α_eV_Å": 0.26}, "structure": {"cell": {"a": 7.125, "b": 4.367, "c": 7.459, "beta": 90.01}, "sites": [["Zn", "1a", 0, 0, 0], ["Zn", "1a", 0.4964, 0, 0.2755], ["Zn", "1b", 0.0306, 0.5, 0.4493], ["Sb", "1a", 0.1409, 0, 0.3123], ["I", "1a", 0.6355, 0, 0.9498], ["I", "1b", 0.1288, 0.5, 0.8072], ["I", "1b", 0.6425, 0.5, 0.4588]], "relaxed_in": "r²SCAN+rVV10", "starting_structure": "a calculated one from the Alexandria database"}, "ground_state": {"method": "r²SCAN+rVV10", "program": "dft", "energy_above_hull_meV_per_atom": 13, "magnetic_order": "none"}, "notes_on_the_results": {"notes": ["Without the coupling, neither edge is a threefold level that lies clear of the other bands, so no split-off energy is given.", "Spins at the valence edge: the band's two branches lie 9.9 meV apart. The edge lies 0.010 Å⁻¹ from Γ, where time reversal makes them meet, and 1.4 meV higher than the band there. Near Γ they part by 2αk, with a linear coefficient α of 0.50 eV Å along [0 1 0], 0.06 roughly along [1 0 2], and next to nothing at right angles to both. The spins keep mostly to one axis, roughly along [2 0 1]. Their component along it makes up 99% of their squared length, with each direction of k weighted by its splitting squared. Rashba's pattern makes up 59% of the spins' squared length, with the same weights.", "Spins at the conduction edge: the band's two branches lie 5.1 meV apart. The edge lies 0.010 Å⁻¹ from Γ, where time reversal makes them meet, and under 1 meV lower than the band there. Near Γ they part by 2αk, with a linear coefficient α of 0.26 eV Å along [0 1 0], 0.15 along [0 0 1], and next to nothing at right angles to both. The spins mix Rashba's pattern with Dresselhaus's. Their component along any one axis makes up at most 75% of their squared length, with each direction of k weighted by its splitting squared. Rashba's pattern makes up 68% of the spins' squared length, with the same weights."]}, "run_times": {"this_property": ["r²SCAN single point, 2 runs (7 atoms): 7 s (48 k-points) and 13 s (168 k-points) on 4 vCPUs (AMD EPYC).", "r²SCAN single point with band energies, 2 runs (7 atoms, 48 k-points): 9 s (bands at 18 k-points) and 19 s (bands at 94 k-points) on 4 vCPUs (AMD EPYC).", "r²SCAN+SOC single point with band energies (7 atoms, 48 k-points, with a search for the band edges over many further k-points): 22 s on 16 vCPUs (AMD EPYC).", "Together these used 9.1 vCPU-minutes."]}}